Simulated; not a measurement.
{"formula": "V2O3(SeO3)2", "space_group": "P2_1/c", "property": "point defect", "of": {"defect": "O vacancy", "site": ["O", "4e", 0.0643, 0.537, 0.8412]}, "method": {"name": "DD-RSH-CAM supercell at one k-point, with the atoms held where r²SCAN+rVV10 left them after a search in PBEsol, and corrected for its size", "program": "VASP 6.6.1, with our DFT code for the band gap and the permittivities, and pydefect 0.10.1 for the correction", "known_error": "Seven anion vacancies' levels were 0.2 eV from measured ones on average."}, "notes": ["VASP then ran DD-RSH-CAM on three of the defect's structures and on the perfect cell, with the atoms held. Those are the states that were stable in r²SCAN or might become so, and the hybrid hasn't tested any other charge. The valence-band top is the perfect cell's highest level, moved by r²SCAN's step from its k-point to the true top, and the gap of 4.7 eV is DD-RSH-CAM's by our DFT code. DD-RSH-CAM's share of exact exchange falls from 100% at short range to 23% at long range, which is the inverse of the crystal's electronic permittivity, and is half way between at 0.4 Å. Where a band edge is made of d levels whose shell isn't full, DD-RSH-CAM's gap can be far too wide: by 1 to 3 eV in the monoxides from MnO to NiO (Liu et al., 2020, J. Phys.: Condens. Matter 32, 015502). In our tests it is 0.7 eV too wide in TiO₂, whose shell is empty, and in LiCoO₂, whose cobalt has no moment, it is 6.5 eV where HSE06 gives 4.2.", "The remaining notes are on the crystal's structure and ground state.", "In our tests on thirteen oxides of pentavalent V, the gap in r²SCAN was from 13% narrower than the measured one to 30% wider, and more often wider."], "caution": "Some of these results are doubtful; see the notes after them.", "structure": {"cell": {"a": 7.046, "b": 7.008, "c": 13.91, "beta": 101.2}, "sites": [["V", "4e", 0.0385, 0.1688, 0.4253], ["V", "4e", 0.388, 0.1286, 0.6313], ["Se", "4e", 0.0435, 0.72, 0.3581], ["Se", "4e", 0.4016, 0.6787, 0.6266], ["O", "4e", 0.0643, 0.537, 0.8412], ["O", "4e", 0.0918, 0.6967, 0.4829], ["O", "4e", 0.1708, 0.1707, 0.8932], ["O", "4e", 0.1864, 0.0618, 0.5305], ["O", "4e", 0.2023, 0.7355, 0.1656], ["O", "4e", 0.2025, 0.1924, 0.1654], ["O", "4e", 0.4672, 0.0974, 0.766], ["O", "4e", 0.4717, 0.7281, 0.4073], ["O", "4e", 0.4924, 0.1029, 0.3867]], "relaxed_in": "r²SCAN+rVV10", "starting_structure": "a calculated one from the Materials Project"}, "values": {"host_band_gap_eV": 4.66, "stable_charges": [2, 0], "further_charges_may_be_stable": true, "transition_levels": [{"charges": "+2/0", "above_valence_band_eV": 2.81, "below_conduction_band_eV": 1.85}]}, "ground_state": {"method": "r²SCAN+rVV10", "program": "our DFT code", "energy_above_hull_meV_per_atom": 0, "magnetic_order": "none"}, "notes_on_the_results": {"notes": ["Charges from +2 to 0 were calculated, in a supercell of 104 atoms whose images lie 9.9 Å apart. There, at one mean-value k-point, away from Γ, VASP relaxed nine defect structures with PBEsol, and then, with r²SCAN+rVV10, the best at each charge that the defect held. A relaxation stops, often at its first step in the second functional, once it is predicted to gain under 4 meV more in the first or 8 meV in the second, and that gain is counted. One that runs out of steps may have up to 50 meV left. The size correction (after Kumagai and Oba) uses a static permittivity of 5 to 26 by axis. Of three sites it is on the one that is lowest at a charge of +2, by 0.30 and 0.54 eV in PBEsol. Its other charges were started only there, and on another site its levels may differ. Of the nine sites that O has, only three were calculated.", "As the Fermi level rises through the gap, the defect's charge goes from +2 to 0. (+2/0) lies 2.81 eV above the valence-band top and 1.85 eV below the conduction-band bottom. It takes more than one electron at once (negative U), and there the charge +1 lies 0.18 eV higher. No negative state was found to be stable in the gap.", "Counting from the valence-band top, the study from r²SCAN+rVV10's energies, in HSE06's gap of 3.3 eV, has (+2/0) at 2.09 eV. That puts (+2/0) 1.22 eV below HSE06's conduction-band bottom.", "At a charge of +2, its nearest Se (at first 1.73 Å away) moves about 0.7 Å outwards, and its nearest V (at first 1.89 Å away) moves about 0.35 Å outwards. At a charge of 0, its nearest Se (at first 1.73 Å away) moves about 0.5 Å inwards, and its nearest V (at first 1.89 Å away) moves about 0.1 Å outwards.", "At a charge of +2, DD-RSH-CAM leaves a force of 2.4 eV/Å, net of any in the perfect cell, on an atom, so that state might gain up to some tenths of an eV by relaxing.", "No run was made at a negative charge, since the search stops where PBEsol shows no level of the defect's own for more electrons, so such a state isn't ruled out.", "The remaining notes are on the crystal's structure and ground state.", "Learned potentials relaxed some other structures of this formula and put them higher, and DFT didn't calculate them, so one may still be lower."]}, "run_times": {"this_property": ["Our DFT code, r²SCAN DFPT permittivity and Born charges with their ground state (52 atoms, 24 k-points, further k-points of its own for the field's response): 44 s on 16 vCPUs (AMD EPYC).", "Our DFT code, RPA@r²SCAN dielectric matrix at one q-point with its ground state (52 atoms, 2 k-points, 2,811 empty bands, 100 eV screening cutoff): 4.7 min on 16 vCPUs (AMD EPYC).", "Our DFT code, DD-RSH-CAM single point (52 atoms, 18 k-points): 8.1 min on 32 vCPUs (AMD EPYC).", "Our DFT code, r²SCAN single point, 2 runs (52 atoms): 10 s (18 k-points) and 24 s (72 k-points) on 16 vCPUs (AMD EPYC).", "Our DFT code, r²SCAN single point with band energies, 3 runs (52 atoms): from 13 s (18 k-points, bands at 5 k-points) to 37 s (18 k-points, bands at 66 k-points) on 16 vCPUs (AMD EPYC), summing to 64 s.", "Our DFT code, HSE06 single point (52 atoms, 18 k-points): 4.8 min on 32 vCPUs (AMD EPYC).", "Our DFT code, r²SCAN DFPT Γ-point phonons, permittivity and Born charges with their ground state (52 atoms, 24 k-points, further k-points of its own for the field's response): 5.8 min on 16 vCPUs (AMD EPYC).", "pydefect, finite-size charge corrections, 10 runs: 2 to 5 s each on 4 vCPUs, summing to 30 s.", "Its runs, timed or not, include those on the perfect crystal, and the semilocal search for the defect's structures."]}}